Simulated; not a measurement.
{"formula": "CaAuZnGe2", "space_group": "I-4m2", "property": "relaxed structure and formation energy", "method": {"name": "r²SCAN", "program": "dft", "known_error": "On alloys and other crystals with few anions or none in our tests, it missed measured formation enthalpies by 0.05 eV per atom and volumes by 1.5% on average. Its competing phases and elements may have used any of our builds. Put on one zero, their energies agreed within 0.13 meV per atom in nine of ten, but about one magnetic run in fifty ended in another state."}, "notes": ["A learned potential took the relaxation's first steps, and DFT finished it. No distortion of lower symmetry was looked for, except any that an order of spins or orbitals brings, so the crystal may be unstable against one.", "The values with spin–orbit coupling rest on a further run, with no atom moved. All the others leave it out.", "The hull is built from a list of measured and predicted phases of these elements, in the same method. Most of those were relaxed by a learned potential and then loosely by DFT, which in a few left the potential's cell as it was.", "In our tests the cohesive energies of 22 transition metals missed by 0.4 eV per atom on average, and a compound carries its elements' errors in proportion.", "The states at the Fermi level are averaged over about 0.1 eV.", "The formation energy is relative to fcc Ca, fcc Au, hcp Zn and diamond Ge.", "Our list of phases has no other structure of this formula, so none was compared."], "values": {"formation_energy_eV_per_atom": -0.445, "energy_above_hull_meV_per_atom": 47, "cohesive_energy_eV_per_atom": 3.39, "band_gap_eV": 0.0, "states_at_fermi_level_per_eV_per_atom": 0.2, "unenhanced_sommerfeld_coefficient_mJ_per_K2_per_mol_of_atoms": 0.48, "density_g_per_cm3": 7.59, "volume_Å3_per_atom": 19.59, "magnetic_order": "none", "formation_energy_with_spin_orbit_eV_per_atom": -0.454, "band_gap_with_spin_orbit_eV": 0.0, "states_at_fermi_level_with_spin_orbit_per_eV_per_atom": 0.21, "dimensions_of_bonding": 3, "is_polar": false, "nearest_neighbours_Å": {"Ge–Ge": 2.44, "Au–Ge": 2.59, "Zn–Ge": 2.59, "Ca–Ge": 3.25}, "neighbours": {"Ca": "8 Ge at 3.25 Å, 4 Au at 3.44 Å and 4 Zn at 3.44 Å", "Au": "4 Ge at 2.59 Å, 4 Zn at 3.01 Å and 4 Ca at 3.44 Å", "Zn": "4 Ge at 2.59 Å, 4 Au at 3.01 Å and 4 Ca at 3.44 Å", "Ge": "1 Ge at 2.44 Å, 2 Au at 2.59 Å, 2 Zn at 2.59 Å and 4 Ca at 3.25 Å"}, "lowest_mixture_of_other_formulas": [{"formula": "CaAuZn2Ge", "space_group": "I4mm", "share_of_atoms": 0.5, "formation_energy_eV_per_atom": -0.512, "structure_is_by_analogy": true}, {"formula": "CaAuGe", "space_group": "Pnma", "share_of_atoms": 0.3, "formation_energy_eV_per_atom": -0.788, "structure_is_from": "the Materials Project"}, {"formula": "Ge", "share_of_atoms": 0.2}], "energy_above_that_mixture_meV_per_atom": 47}, "structure": {"cell": {"a": 4.262, "c": 10.785}, "sites": [["Ca", "2a", 0, 0, 0], ["Au", "2c", 0, 0.5, 0.25], ["Zn", "2d", 0, 0.5, 0.75], ["Ge", "4e", 0, 0, 0.3868]], "relaxed_in": "r²SCAN", "before_relaxation": {"source": "a calculated one from the Alexandria database", "space_group": "I-4m2", "cell": {"a": 4.333, "c": 10.843}, "sites": [["Ca", "2a", 0, 0, 0], ["Au", "2c", 0, 0.5, 0.25], ["Zn", "2d", 0, 0.5, 0.75], ["Ge", "4e", 0, 0, 0.3856]]}}, "notes_on_the_results": {"notes": ["No lower state came from starting with parallel spins."]}, "run_times": {"relaxation_and_ground_state": ["The learned potential PET-MAD, first guess at the structure, which DFT may not use (5 atoms): 16 s on 4 vCPUs (AMD EPYC).", "r²SCAN single point, 5 runs (5 atoms): from 7 s (400 k-points, light settings) to 14 s (864 k-points) on 4 vCPUs, summing to 54 s.", "r²SCAN relaxation, 2 runs (5 atoms): 15 s (400 k-points, 4 steps) and 23 s (864 k-points, 5 steps) on 4 vCPUs.", "r²SCAN single point with band energies (5 atoms, 512 k-points, bands at 187 k-points): 17 s on 4 vCPUs (AMD EPYC).", "r²SCAN single point with density of states (5 atoms, 243 k-points, 1,944-point k-mesh for the density of states): 19 s on 4 vCPUs (Intel Xeon).", "r²SCAN+SOC single point with density of states (5 atoms, 243 k-points, 1,944-point k-mesh for the density of states): 14 s on 16 vCPUs (AMD EPYC).", "Together these used 13 vCPU-minutes."]}}